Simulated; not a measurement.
{"formula": "Rb2OsF6", "space_group": "P-3m1", "property": "electric field gradients and quadrupole couplings", "method": {"name": "r²SCAN", "program": "dft", "known_error": "These runs use the DFT code's usual PAW data, as the ground state did."}, "notes": ["The gradients are for atoms at rest. Vzz is the tensor's principal value of largest size. A coupling is the size of eQVzz/h, for the isotope's tabulated quadrupole moment Q (Stone, IAEA, INDC(NDS)-0833, 2021).", "Spin–orbit coupling is left out, which can move the gradients at and beside Os. In our tests it moved some heavy elements' by next to nothing, and Bi's in Bi₂Se₃ by over half.", "We haven't compared a gradient at Os with measurement, so the known error doesn't cover it.", "The gradient at Os depends on how its open d shell is filled, which spin–orbit coupling, left out here, can change. In our tests on four salts of Fe with nearly degenerate d orbitals, the splittings were mostly 1.6 to 3 times too large.", "The remaining notes are on the crystal's structure and ground state.", "The magnetic orders were compared without spin–orbit coupling, which is strong on Os, and can change which is lowest.", "r²SCAN can choose the wrong magnetic order, or give one to a crystal that really has none."], "caution": "The crystal's structure or ground state is in some doubt; see the notes after the results.", "values": {"sites": {"Rb": {"Vzz_1e21_V_per_m2": -1.12, "asymmetry": 0.07, "isotope": "87Rb", "quadrupole_coupling_size_MHz": 3.6, "highest_NQR_line_MHz": 1.8}, "Os": {"Vzz_1e21_V_per_m2": 38.0, "asymmetry": 0.2, "Vzz_axis": "at 13° to its shortest bond (to F)", "isotope": "189Os", "quadrupole_coupling_size_MHz": 791, "highest_NQR_line_MHz": 398}, "F": {"Vzz_1e21_V_per_m2": 14.0, "asymmetry": 0.38}}}, "structure": {"cell": {"a": 5.989, "c": 4.738}, "sites": [["Rb", "2d", "1/3", "2/3", 0.2915], ["Os", "1a", 0, 0, 0], ["F", "6i", 0.1582, 0.8418, 0.7767]], "relaxed_in": "r²SCAN", "starting_structure": "a calculated one, made by putting other elements into a structure from the Materials Project or the Crystallography Open Database and relaxing it with the learned potential PET-OMat"}, "ground_state": {"method": "r²SCAN", "program": "dft", "energy_above_hull_meV_per_atom": 0, "magnetic_order": "antiferromagnetic"}, "notes_on_the_results": {"notes": ["By Löwdin's projections in the DFT code, Os's d orbitals hold 5.73 electrons, and dxy + dx²−y² − (dxz + dyz)/2 − dz² is +0.70, with z along the axis of Vzz. These counts move charge from anions to cations, so they compare only between sites with like neighbours, and to about 0.03 electron. A positive imbalance makes Vzz more positive, but uneven p orbitals, which aren't counted, often outweigh it.", "The gradients are those of the magnetic state, whose order, uneven filling of the orbitals or slight distortion can give a site a gradient or an asymmetry that the structure's symmetry forbids. Where it makes a site's atoms differ, the largest is given. Vzz runs from +12.1 to +14.0 at F. An NQR line leaves out the hyperfine field of that order, which would split it.", "The remaining notes are on the crystal's structure and ground state.", "In its magnetic order, a distortion strains the crystal by up to 2.1% and shifts atoms by up to 0.09 Å, which is averaged out in the structure that is given.", "Without a U, the gap in r²SCAN of a compound with moments on an open d shell can be several times too narrow.", "By the formula's charges, its Os has four 5d electrons, and in an octahedron spin–orbit coupling usually leaves such an ion with no moment (J = 0). So the real crystal may well have no moments on Os, and no order of them. In our tests K₂OsBr₆ and Ba₂YIrO₆ kept their moments even with the coupling, though both are really non-magnetic (Warzanowski et al., doi:10.1103/PhysRevB.108.125120, 2023; and Hammerath et al., arXiv:1707.06027, 2017)."]}, "run_times": {"this_property": ["r²SCAN single point with electric field gradients (18 atoms, 144 k-points, spin-polarised): 2.2 min on 4 vCPUs (Intel Xeon).", "r²SCAN single point (18 atoms, 144 k-points, spin-polarised): 27 s on 16 vCPUs (AMD EPYC).", "Together these used 16 vCPU-minutes."]}}